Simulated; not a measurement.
{"property": "core-level binding energies and their shifts (XPS)", "surface": "bare Ru(0001)", "species": "SiH3(NMe2) ((dimethylamino)silane), after a reaction on the surface. It is split into C2H6NSi (bonded to the surface's Ru) and 3 × H (bonded to the surface's Ru). Within the adsorbate 3 Si–H bonds opened.", "structure_from": "r²SCAN+rVV10 in our DFT code relaxed it, after a search with a learned potential. That search was for the whole adsorbate and met this product on the way, so other products may lie lower, and the barrier to it wasn't calculated. In that functional it lies at -4.33 eV from the clean slab and the free adsorbate.", "series": ["Core levels of the products of the adsorption of the dimethylaminosilanes on bare Ru(0001), changing the number of amino groups", "Core levels of the products of the adsorption of the monoaminosilanes on bare Ru(0001), changing the amino group", "Core levels of the products of the adsorption of SiH3(NMe2) on the close-packed faces of bare metals, changing the metal", "Core levels of the products of the adsorption of SiH3(NMe2) on the metals, nitrides and oxides that meet in selective deposition, changing the surface", "Core levels of the products of the adsorption of SiH3(NMe2) on Ru(0001), changing how the surface is ended"], "slab": "The slab was cut from the bulk crystal, with 4 atomic layers. The lowest 2 are held at the bulk's places. Here its cell has 64 Ru, Si, 9 H, 2 C and N in all, on 1.01 nm², which makes 0.99 of the added species per nm².", "definition": "A binding energy is the energy that takes one electron out of that atom's core shell, with the other electrons relaxed and the nuclei held, as in the main line of an X-ray photoelectron spectrum (XPS). It counts from the Fermi level. For a shift from a gas, the clean face's work function is added. A shift is this line less the other, so that a positive one is a higher binding energy. Its initial-state part is the change in the depth of the shell's Kohn–Sham level without a hole, and its final-state part is the rest, which is negative where the hole is better screened. Satellites, multiplets and vibrations are left out.", "method": "Plane-wave PAW DFT in VASP 6.6.1, in r²SCAN, RPBE and PBEsol, all on that one structure, with a cutoff of 450 eV, real-space projectors, Gaussian smearing of 0.15 eV, a shifted 3×3 mesh, and the Coulomb kernel cut off across the vacuum. The PAW files are Ru, Si_GW, H, C and N_GW. Each energy is the difference of two self-consistent total energies, with and without the hole (ΔSCF). The hole is spherical and has no spin, and the rest of the core is frozen. The runs have no spin. The electron goes to the Fermi level. Our own classical correction, for a charge and its mirror image with the calculated dipole, takes out the repulsion of the hole's periodic images. Charges are Bader's, from critic2, and count the hole's own. They're only a rough guide to a shift, since a hole makes its atom's basin swell, and the border between two atoms of one element moves easily. So a species' gain of Bader electrons overstates what the hole draws from the slab, most of all where its atom is bonded to the surface. A bond here is a distance within about 0.4 Å of the sum of two covalent radii. For H that is 0.3 Å, so a line's fragment may be named without an H that bridges to the surface.", "scale": "The calculation gives only differences, so each functional is made to match one measured line of each element, which no shift depends on: Si 2p3/2 at 107.1 eV in SiH4 gas (our estimate from the 107.3 eV that Ozaki et al., 2016 give for Si 2p, which we take for the doublet's centre); N 1s at 405.52 eV in NH3 gas (as given by Jana and Herbert, 2023); C 1s at 290.84 eV in CH4 gas (as given by Wang and Chong, 2025); Ru 3d5/2 at 280 eV from the Fermi level in ruthenium (as given by the X-Ray Data Booklet).", "known_errors": "Our lab check was on faces of metals, clean and with atoms or small molecules. r²SCAN missed 19 measured shifts of the substrate's own top atoms by 0.07 eV on average, or 20% of their mean size (RPBE by 0.06 eV and PBEsol by 0.06 eV), and by 0.1 at most, and had the right sign in 15 of the 15 of 0.2 eV or more. It missed 34 binding energies by 0.20 eV on average, or 0.05% (RPBE by 0.26 eV and PBEsol by 0.27 eV), and by 0.7 at most. In a change of those from one species or surface to another it missed by 0.29 eV, or 23% of the changes' mean size. That met our own marks. It had no case like this one, with such a species on this sort of substrate, so these values' errors may be larger. On the molecules by which we chose the PAW files, r²SCAN's shifts differed on average from those of all-electron PySCF, whose whole core relaxes, by 0.18 eV for Si (7%; 6 molecules; 0.11 eV in the final-state part alone), 0.04 eV for N (1%; 8 molecules; 0.02 eV in the final-state part alone), 0.05 eV for C (1%; 10 molecules; 0.03 eV in the final-state part alone) and 0.34 eV for Ru (5%; 3 molecules; 0.07 eV in the final-state part alone). In tests on Al, Cu or Ru, a line moved by 0.02 eV on average and 0.07 at most with the holes twice as far apart, at the same coverage (6 holes, in PBEsol); by 0.01 eV on average and 0.02 at most with a finer k-mesh (6 holes, in PBEsol); by 0.04 eV on average and 0.14 at most with a cutoff of 600 eV and exact projectors (6 holes, in r²SCAN). At the top of a tall species the holes' distance moved one by 0.11 eV. No thicker slab of a metal was tested. No shift of a surface species from a free molecule was checked against measurements, and such a one also has the error of the face's vacuum level. The lines are for this coverage, and include the field of the species in the other cells. In three PBEsol tests outside metals, a quarter of the coverage moved a line by 0.14 to 0.37 eV, or 14 to 27% of the species' change to the vacuum level. A line also depends on its structure: bonds 0.02 Å shorter moved one molecule's Hf 4f by 0.22 eV.", "substrate": {"about": "Its own lines are of a hole in a supercell of 96 atoms of the bulk crystal, at the slab's calculated lattice. The scales' crystals have lattices of their own, so even a pure metal's line can differ a little from the one that sets its scale.", "binding_energy_eV": {"Ru 3d5/2": {"r²SCAN": 279.99, "RPBE": 280.0, "PBEsol": 279.99}}, "clean_face's_work_function_eV": {"r²SCAN": 5.05, "RPBE": 4.87, "PBEsol": 5.17}, "work_function_with_the_species_in_r²SCAN_eV": 4.13}, "lines": [{"line": "Si 2p3/2", "atom": "Si1", "which_is": "Si in C2H6NSi, bonded to N, and to 3 Ru of the surface", "atoms_like_it_with_itself": 1, "bond_lengths_ang": {"N": [1.69], "surface Ru": [2.32, 2.35, 2.36]}, "height_over_the_clean_face's_outermost_heavy_atom_ang": 1.8, "binding_energy_eV": {"r²SCAN": 99.54, "RPBE": 99.58, "PBEsol": 99.65}, "shifts": [{"from": "free SiH3(NMe2)'s Si bonded to 3 H and N", "eV": {"r²SCAN": -2.12, "RPBE": -2.21, "PBEsol": -1.86}, "initial-state_part_in_r²SCAN_eV": 1.37, "final-state_part_in_r²SCAN_eV": -3.49}], "in_r²SCAN": {"bader_charge_without_and_with_the_hole_e": [1.61, 0.77], "species'_gain_of_bader_electrons_with_the_hole": 1.68, "correction_for_the_hole's_images_already_included_eV": 0.0}}, {"line": "N 1s", "atom": "N2", "which_is": "N in C2H6NSi, bonded to 2 C and Si", "atoms_like_it_with_itself": 1, "bond_lengths_ang": {"C": [1.45, 1.45], "Si": [1.69]}, "height_over_the_clean_face's_outermost_heavy_atom_ang": 3.5, "binding_energy_eV": {"r²SCAN": 398.38, "RPBE": 398.43, "PBEsol": 398.52}, "shifts": [{"from": "free SiH3(NMe2)'s N bonded to 2 C and Si", "eV": {"r²SCAN": -0.92, "RPBE": -1.01, "PBEsol": -0.81}, "initial-state_part_in_r²SCAN_eV": 1.53, "final-state_part_in_r²SCAN_eV": -2.45}], "in_r²SCAN": {"bader_charge_without_and_with_the_hole_e": [-1.58, -1.35], "species'_gain_of_bader_electrons_with_the_hole": 0.75, "correction_for_the_hole's_images_already_included_eV": -0.13}}, {"line": "C 1s", "atom": "C3", "which_is": "C in C2H6NSi, bonded to 3 H and N", "atoms_like_it_with_itself": 2, "bond_lengths_ang": {"H": [1.09, 1.1, 1.1], "N": [1.45]}, "height_over_the_clean_face's_outermost_heavy_atom_ang": 4.1, "doubt": "With a hole in every cell the work function is under 2 eV, so the species probably draws too many electrons. In one such test, putting the holes twice as far apart cut those by 30%, and the line by 0.11 eV. The hole draws much of an electron from the slab, although it lies over 4 Å above the surface. That state may be weak in a spectrum, whose main line would then lie higher.", "binding_energy_eV": {"r²SCAN": 285.79, "RPBE": 285.82, "PBEsol": 285.71}, "shifts": [{"from": "free SiH3(NMe2)'s C bonded to 3 H and N", "eV": {"r²SCAN": -0.71, "RPBE": -0.79, "PBEsol": -0.65}, "initial-state_part_in_r²SCAN_eV": 1.03, "final-state_part_in_r²SCAN_eV": -1.74}], "in_r²SCAN": {"bader_charge_without_and_with_the_hole_e": [0.32, -0.73], "species'_gain_of_bader_electrons_with_the_hole": 0.56, "correction_for_the_hole's_images_already_included_eV": -0.22}}, {"line": "Ru 3d5/2", "atom": "Ru4", "which_is": "surface Ru bonded to H and 9 Ru, and to Si of the species", "atoms_like_it_with_itself": 3, "bond_lengths_ang": {"H": [1.8], "Ru": "2.62 to 2.83", "species Si": [2.35]}, "height_over_the_clean_face's_outermost_heavy_atom_ang": 0.1, "binding_energy_eV": {"r²SCAN": 279.61, "RPBE": 279.63, "PBEsol": 279.61}, "shifts": [{"from": "the substrate's own line", "eV": {"r²SCAN": -0.38, "RPBE": -0.37, "PBEsol": -0.38}, "initial-state_part_in_r²SCAN_eV": -0.39, "final-state_part_in_r²SCAN_eV": 0.01}], "in_r²SCAN": {"bader_charge_without_and_with_the_hole_e": [-0.18, -0.46], "range_of_the_like_atoms'_initial-state_shifts_from_this_one_eV": [-0.01, 0.08], "correction_for_the_hole's_images_already_included_eV": 0.0}}, {"line": "Ru 3d5/2", "atom": "Ru5", "which_is": "surface Ru bonded to H and 9 Ru", "atoms_like_it_with_itself": 4, "bond_lengths_ang": {"H": [1.95], "Ru": "2.57 to 2.72"}, "height_over_the_clean_face's_outermost_heavy_atom_ang": 0.0, "binding_energy_eV": {"r²SCAN": 279.7, "RPBE": 279.7, "PBEsol": 279.71}, "shifts": [{"from": "the substrate's own line", "eV": {"r²SCAN": -0.3, "RPBE": -0.3, "PBEsol": -0.28}, "initial-state_part_in_r²SCAN_eV": -0.23, "final-state_part_in_r²SCAN_eV": -0.07}], "in_r²SCAN": {"bader_charge_without_and_with_the_hole_e": [0.01, -0.27], "correction_for_the_hole's_images_already_included_eV": 0.0}}], "agreement_of_the_functionals": {"shifts_whose_sign_they_agree_on": 5, "shifts_whose_sign_they_disagree_on": 0, "their_mean_span": "0.15 eV, or 16% of the shifts' mean size"}, "clean_face's_top_atoms'_binding_energies_in_r²SCAN_eV": ["Ru bonded to 9 Ru, 0.0 Å deep: 279.65", "Ru bonded to 12 Ru, 2.0 Å deep: 280.16"], "structure": {"about": "In Å, with z along the outward normal. The atoms with lines are numbered, and the rest of the species and the slab's nearest atoms follow.", "cell_ang": [[10.788, 0.0, 0.0], [-5.394, 9.343, 0.0], [0.0, 0.0, 22.0]], "atoms": ["Si1 0.00 0.00 0.00", "N2 -0.02 -0.11 1.69", "C3 0.05 -1.42 2.32", "Ru4 1.39 -0.86 -1.69", "Ru5 2.69 -3.18 -1.76", "C -0.15 0.99 2.62", "H -0.85 -1.61 2.91", "H 0.92 -1.47 2.99", "H 0.15 -2.20 1.57", "H -1.06 0.88 3.23", "H 0.71 1.03 3.30", "H -0.21 1.94 2.09", "H 2.66 -1.58 -0.64", "H 0.01 1.85 -0.03", "Ru 0.00 1.60 -1.68", "Ru -1.40 -0.87 -1.69", "Ru 2.70 -4.73 -3.81", "Ru 1.34 -2.39 -3.83", "Ru 4.04 -2.38 -3.82", "Ru 2.69 -0.05 -3.81", "Ru 4.02 -5.48 -1.78", "Ru 4.06 -0.83 -1.76", "Ru 0.00 -0.06 -3.84", "Ru 1.35 -5.50 -1.77", "Ru 5.39 -3.17 -1.78", "Ru -0.01 -3.19 -1.78", "Ru 2.72 1.53 -1.77", "H -2.69 -1.59 -0.64"]}, "run_times": ["the ground state of a slab in VASP, in PBEsol and then RPBE and then r²SCAN (77 atoms): 2,485 s on 16 vCPUs (AMD EPYC).", "a core hole of a slab in VASP, in PBEsol and then RPBE and then r²SCAN, 5 runs (77 atoms): 1,136 to 2,523 s each on 16 vCPUs (AMD EPYC)."]}